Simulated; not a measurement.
{"formula": "TaW3B4", "space_group": "Pmm2", "property": "relaxed structure and formation energy", "method": {"name": "r²SCAN", "program": "our DFT code", "known_error": "On alloys and other crystals with few anions or none in our tests, it missed measured formation enthalpies by 0.05 eV per atom and volumes by 1.5% on average. Its competing phases and elements may have used any of our builds. Put on one zero, their energies agreed within 0.13 meV per atom in nine of ten, but about one magnetic run in fifty ended in another state."}, "notes": ["A learned potential took the relaxation's first steps, and DFT finished it. No distortion of lower symmetry was looked for, except any that an order of spins or orbitals brings, so the crystal may be unstable against one.", "The values with spin–orbit coupling rest on a further run, with no atom moved. All the others leave it out. In our tests on six compounds, our DFT code and VASP differed by 0.01 eV per atom on average in the coupling's effect on the formation energy.", "The hull is built from a list of measured and predicted phases of these elements, in the same method. Most of those were relaxed by a learned potential and then loosely by DFT, which in a few left the potential's cell as it was.", "In our tests the cohesive energies of 22 transition metals missed by 0.4 eV per atom on average, and a compound carries its elements' errors in proportion.", "The states at the Fermi level are averaged over about 0.1 eV.", "A label such as W1 counts that element's sites, in the structure's order.", "The formation energy is relative to bcc Ta, bcc W and α-rhombohedral B.", "Our list of phases has no other structure of this formula, so none was compared.", "The relaxed crystal is itself among the listed phases, one from the Materials Project."], "structure": {"cell": {"a": 3.097, "b": 3.194, "c": 8.529}, "sites": [["Ta", "1a", 0, 0, 0], ["W", "1b", 0, 0.5, 0.5003], ["W", "1c", 0.5, 0, 0.2927], ["W", "1d", 0.5, 0.5, 0.7864], ["B", "1a", 0, 0, 0.705], ["B", "1b", 0, 0.5, 0.2077], ["B", "1c", 0.5, 0, 0.5823], ["B", "1d", 0.5, 0.5, 0.0894]], "relaxed_in": "r²SCAN", "before_relaxation": {"source": "a calculated one from the Materials Project", "space_group": "Pmm2", "cell": {"a": 3.099, "b": 3.197, "c": 8.539}, "sites": [["Ta", "1a", 0, 0, 0], ["W", "1b", 0, 0.5, 0.5001], ["W", "1c", 0.5, 0, 0.2926], ["W", "1d", 0.5, 0.5, 0.786], ["B", "1a", 0, 0, 0.7049], ["B", "1b", 0, 0.5, 0.2074], ["B", "1c", 0.5, 0, 0.582], ["B", "1d", 0.5, 0.5, 0.0893]]}}, "values": {"formation_energy_eV_per_atom": -0.499, "energy_above_hull_meV_per_atom": 11, "cohesive_energy_eV_per_atom": 7.58, "band_gap_eV": 0.0, "states_at_fermi_level_per_eV_per_atom": 0.31, "unenhanced_sommerfeld_coefficient_mJ_per_K2_per_mol_of_atoms": 0.74, "density_g_per_cm3": 15.26, "volume_Å3_per_atom": 10.55, "magnetic_order": "none", "formation_energy_with_spin_orbit_eV_per_atom": -0.483, "band_gap_with_spin_orbit_eV": 0.0, "states_at_fermi_level_with_spin_orbit_per_eV_per_atom": 0.31, "dimensions_of_bonding": 3, "is_polar": true, "nearest_neighbours_Å": {"B–B": 1.85, "W–B": 2.33, "Ta–B": 2.35}, "neighbours": {"Ta": "7 B (4 at 2.35, 2 at 2.39 and 1 at 2.52 Å), 6 W (4 at 2.88 and 2 at 2.94 Å) and 4 Ta (2 at 3.10 and 2 at 3.19 Å)", "W1": "7 B (4 at 2.33, 2 at 2.37 and 1 at 2.50 Å) and 10 W at 2.84 to 3.19 Å", "W2": "7 B (4 at 2.34, 2 at 2.36 and 1 at 2.47 Å), 8 W (4 at 2.84, 2 at 3.10 and 2 at 3.19 Å) and 2 Ta at 2.94 Å", "W3": "7 B (4 at 2.33, 2 at 2.36 and 1 at 2.58 Å), 4 Ta at 2.88 Å and 6 W (2 at 2.89, 2 at 3.10 and 2 at 3.19 Å)", "B1": "2 B at 1.87 Å (112° apart), 6 W (4 at 2.33 and 2 at 2.37 Å) and 1 Ta at 2.52 Å", "B2": "2 B at 1.85 Å (114° apart), 5 W (4 at 2.34 and 1 at 2.50 Å) and 2 Ta at 2.39 Å", "B3": "2 B at 1.87 Å (112° apart) and 7 W (4 at 2.33, 2 at 2.36 and 1 at 2.47 Å)", "B4": "2 B at 1.85 Å (114° apart), 4 Ta at 2.35 Å and 3 W (2 at 2.36 and 1 at 2.58 Å)"}, "lowest_mixture_of_other_formulas": [{"formula": "WB", "space_group": "I4_1/amd", "share_of_atoms": 0.5, "formation_energy_eV_per_atom": -0.379, "structure_is_from": "the Materials Project"}, {"formula": "TaWB2", "space_group": "Amm2", "share_of_atoms": 0.5, "formation_energy_eV_per_atom": -0.642, "structure_is_by_analogy": true}], "energy_above_that_mixture_meV_per_atom": 11}, "notes_on_the_results": {"notes": ["No lower state came from starting with parallel spins."]}, "run_times": {"relaxation_and_ground_state": ["Our DFT code, r²SCAN single point, 5 runs (8 atoms): from 10 s (384 k-points, light settings) to 18 s (968 k-points) on 4 vCPUs (AMD EPYC), summing to 67 s.", "Our DFT code, r²SCAN relaxation, 2 runs (8 atoms): 9 s (432 k-points, 6 steps) and 12 s (968 k-points, 4 steps) on 16 vCPUs (AMD EPYC).", "Our DFT code, r²SCAN single point with band energies (8 atoms, 528 k-points, bands at 438 k-points): 9 s on 16 vCPUs (AMD EPYC).", "Our DFT code, r²SCAN single point with density of states (8 atoms, 200 k-points, 1,600-point k-mesh for the density of states): 17 s on 4 vCPUs (AMD EPYC).", "Our DFT code, r²SCAN+SOC single point with density of states (8 atoms, 200 k-points, 1,600-point k-mesh for the density of states): 20 s on 16 vCPUs (AMD EPYC).", "Together these used 19 vCPU-minutes."]}}